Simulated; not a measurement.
{"formula": "La3CoAl3Ge2", "space_group": "P-62m", "property": "relaxed structure and formation energy", "method": {"name": "r²SCAN", "program": "dft", "known_error": "On magnetic metals in our tests, it missed measured formation enthalpies by 0.08 eV per atom and volumes by 2% on average. Its competing phases and elements may have used any of our builds. Put on one zero, their energies agreed within 0.13 meV per atom in nine of ten, but about one magnetic run in fifty ended in another state."}, "notes": ["A learned potential took the relaxation's first steps, and DFT finished it. No distortion of lower symmetry was looked for, except any that an order of spins or orbitals brings, so the crystal may be unstable against one.", "The hull is built from a list of measured and predicted phases of these elements, in the same method. Most of those were relaxed by a learned potential and then loosely by DFT, which in a few left the potential's cell as it was.", "In our tests the cohesive energies of 22 transition metals missed by 0.4 eV per atom on average, and a compound carries its elements' errors in proportion.", "The states at the Fermi level are averaged over about 0.1 eV.", "The formation energy is relative to double hcp La, ferromagnetic fcc Co (lower in r²SCAN than its usual form), fcc Al and diamond Ge.", "Our list of phases has no other structure of this formula, so none was compared.", "r²SCAN puts the magnetic metals Cr, Fe and Co too low in energy beside many of their compounds, so one that has been made can seem unstable, most of all where that element is among its competing phases. In our tests, the formation energies of CoSb, Co₂P, Zr₂Co, HfCo₂, FeGe, FeSi and Cr₃Si lay about 0.1 to 0.2 eV per atom above measured ones, but those of Pt's alloys with Cr or Fe (CrPt₃, FePt, FePt₃ and Fe₃Pt) lay about as far below.", "r²SCAN can give a metal moments that are too large, or that the real one lacks, and can choose the wrong order."], "structure": {"cell": {"a": 7.266, "c": 4.365}, "sites": [["La", "3f", 0.4004, 0, 0], ["Co", "1a", 0, 0, 0], ["Al", "3g", 0.7815, 0, 0.5], ["Ge", "2d", "1/3", "2/3", 0.5]], "relaxed_in": "r²SCAN", "before_relaxation": {"source": "a calculated one from the Alexandria database", "space_group": "P-62m", "cell": {"a": 7.261, "c": 4.36}, "sites": [["La", "3f", 0.3993, 0, 0], ["Co", "1a", 0, 0, 0], ["Al", "3g", 0.7809, 0, 0.5], ["Ge", "2d", "1/3", "2/3", 0.5]]}}, "values": {"formation_energy_eV_per_atom": -0.66, "energy_above_hull_meV_per_atom": 88, "cohesive_energy_eV_per_atom": 4.56, "band_gap_eV": 0.0, "states_at_fermi_level_per_eV_per_atom": 0.3, "unenhanced_sommerfeld_coefficient_mJ_per_K2_per_mol_of_atoms": 0.71, "density_g_per_cm3": 5.84, "volume_Å3_per_atom": 22.17, "magnetic_order": "antiferromagnetic", "kind_of_order_is_decided_in_this_method": true, "net_moment_μB_per_formula_unit": 0.0, "dimensions_of_bonding": 3, "is_polar": false, "nearest_neighbours_Å": {"Co–Al": 2.7, "La–Co": 2.91, "Al–Ge": 2.93}, "neighbours": {"La": "1 Co at 2.91 Å, 4 Ge at 3.11 Å, 6 Al (4 at 3.34 and 2 at 3.53 Å) and 4 La at 3.84 Å", "Co": "6 Al at 2.70 Å and 3 La at 2.91 Å", "Al": "2 Co at 2.70 Å, 2 Al at 2.75 Å, 2 Ge at 2.93 Å and 6 La (4 at 3.34 and 2 at 3.53 Å)", "Ge": "3 Al at 2.93 Å and 6 La at 3.11 Å"}, "lowest_mixture_of_other_formulas": [{"formula": "La3Al2Ge2", "space_group": "Immm", "share_of_atoms": 0.778, "formation_energy_eV_per_atom": -0.808, "structure_is_from": "our own calculations"}, {"formula": "CoAl", "space_group": "Pm-3m", "share_of_atoms": 0.222, "formation_energy_eV_per_atom": -0.537, "structure_is_from": "the Materials Project"}], "energy_above_that_mixture_meV_per_atom": 88}, "notes_on_the_results": {"notes": ["The relaxed crystal is itself among the listed phases, one built by analogy with a form of Er₃CoAl₃Ge₂."]}, "run_times": {"relaxation_and_ground_state": ["The learned potential PET-OMat, first guess at the structure, which DFT may not use (9 atoms): 10 s on 4 vCPUs (AMD EPYC).", "r²SCAN single point, 7 runs: from 8 s (9 atoms, 200 k-points, light settings) to 68 s (9 atoms, 588 k-points, spin-polarised) on 4 vCPUs, summing to 3.8 min.", "r²SCAN single point, 4 runs (spin-polarised): from 19 s (18 atoms, 144 k-points, light settings) to 63 s (36 atoms, 96 k-points, light settings) on 16 vCPUs (AMD EPYC), summing to 2.2 min.", "r²SCAN relaxation, 3 runs (spin-polarised): from 21 s (18 atoms, 5×5×5 k-mesh, 6 steps) to 23 s (9 atoms, 243 k-points, 5 steps) on 16 vCPUs (AMD EPYC), summing to 66 s.", "r²SCAN single point with band energies (18 atoms, 294 k-points, bands at 72 k-points, spin-polarised): 65 s on 16 vCPUs (AMD EPYC).", "Together these used 86 vCPU-minutes."]}}